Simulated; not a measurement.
{"formula": "Pb4P6N12S", "space_group": "I-43m", "property": "electric field gradients and quadrupole couplings", "method": {"name": "r²SCAN", "program": "dft", "known_error": "In our tests on 74 crystals, 83 quadrupole couplings of various elements lay typically 10% from the measured ones, and within 25% four times in five, though small ones can be far off."}, "notes": ["The gradients are for atoms at rest. Vzz is the tensor's principal value of largest size. A coupling is the size of eQVzz/h, for the isotope's tabulated quadrupole moment Q (Stone, IAEA, INDC(NDS)-0833, 2021).", "Spin–orbit coupling is left out, which can move the gradients at and beside Pb. In our tests it moved some heavy elements' by next to nothing, and Bi's in Bi₂Se₃ by over half.", "We haven't compared a gradient at Pb with measurement, so the known error doesn't cover it.", "The remaining notes are on the crystal's structure and ground state.", "The gap in r²SCAN is typically 20 to 30% too narrow, by our tests.", "With spin–orbit coupling a gap in r²SCAN is usually too narrow, so it needn't be nearer the real one than the gap without."], "structure": {"cell": {"a": 8.868}, "sites": [["Pb", "8c", 0.1818, 0.1818, 0.1818], ["P", "12d", 0.25, 0.5, 0], ["N", "24g", 0.1505, 0.1505, 0.466], ["S", "2a", 0, 0, 0]], "relaxed_in": "r²SCAN", "starting_structure": "a guess, made by putting other elements into another crystal's structure, and relaxing or resizing it with learned potentials"}, "values": {"sites": {"Pb": {"Vzz_1e21_V_per_m2": -15.2, "asymmetry": 0.0}, "P": {"Vzz_1e21_V_per_m2": -1.22, "asymmetry": 0.0}, "N": {"Vzz_1e21_V_per_m2": 6.09, "asymmetry": 0.17, "Vzz_axis": "along ⟨110⟩", "isotope": "14N", "quadrupole_coupling_size_MHz": 3.01, "highest_NQR_line_MHz": 2.38}, "S": {"Vzz_1e21_V_per_m2": 0.0}}}, "ground_state": {"method": "r²SCAN", "program": "dft", "energy_above_hull_meV_per_atom": 0, "magnetic_order": "none"}, "notes_on_the_results": {"notes": ["By Löwdin's projections, N's p orbital along the axis of Vzz holds 1.31 electrons, and the two across it 1.62 each on average. These counts move charge from anions to cations, so they compare only between sites with like neighbours, and to about 0.03 electron. In our tests such counts followed large changes of a gradient, but not always those of about 10%."]}, "run_times": {"this_property": ["r²SCAN single point with electric field gradients (23 atoms, 5×5×5 k-mesh): 25 s on 4 vCPUs (Intel Xeon).", "r²SCAN single point (23 atoms, 5×5×5 k-mesh): 32 s on 4 vCPUs (Intel Xeon).", "Together these used 3.8 vCPU-minutes."]}}